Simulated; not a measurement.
{"formula": "Rb2Ti3O7", "space_group": "P2_1/m", "property": "spin–orbit splittings at the band edges", "method": {"name": "r²SCAN with spin–orbit coupling", "program": "dft", "known_error": "In our tests on 11 semiconductors with no atom heavier than tellurium, r²SCAN's split-off energies were typically 5% under the measured ones (in Carrier and Wei, arXiv:cond-mat/0403409), while its gaps are usually too narrow, and its spin splittings have had only one test against measurement (Sakano et al., arXiv:1205.3005)."}, "notes": ["The bands, and so the gap, were made self-consistent with spin–orbit coupling, with no atom moved.", "The crystal has an inversion, which with time reversal keeps every level twofold, so no band's spins are split.", "Coordinates of k are in the reciprocal axes of the conventional cell.", "The remaining notes are on the crystal's structure and ground state.", "In a wide-gap oxide of Ti, V, Nb, Ta, Mo or W, the gap in r²SCAN is typically 0 to 15% below the measured edge of absorption, by our tests."], "structure": {"cell": {"a": 9.26, "b": 3.856, "c": 9.608, "beta": 100.75}, "sites": [["Rb", "2e", 0.0998, 0.25, 0.1769], ["Rb", "2e", 0.6568, 0.25, 0.0077], ["Ti", "2e", 0.1701, 0.25, 0.7152], ["Ti", "2e", 0.4816, 0.25, 0.6286], ["Ti", "2e", 0.7793, 0.25, 0.5254], ["O", "2e", 0.1385, 0.25, 0.8882], ["O", "2e", 0.2538, 0.25, 0.512], ["O", "2e", 0.3977, 0.25, 0.7838], ["O", "2e", 0.5445, 0.25, 0.4241], ["O", "2e", 0.6805, 0.25, 0.6929], ["O", "2e", 0.8203, 0.25, 0.3275], ["O", "2e", 0.9605, 0.25, 0.6241]], "relaxed_in": "r²SCAN", "starting_structure": "a guess, made by putting other elements into another crystal's structure, and relaxing or resizing it with learned potentials"}, "values": {"r²SCAN_gap_without_the_coupling_eV": 3.45, "r²SCAN_gap_with_the_coupling_eV": 3.45, "valence_top_at": "near k = (0.42, 0.46, 0.42)", "conduction_bottom_at": "zone-boundary point k = (0.5, 0, 0)", "valence_spin_splitting_meV": 0, "valence_spin_splitting_coefficient_α_eV_Å": 0, "conduction_spin_splitting_meV": 0, "conduction_spin_splitting_coefficient_α_eV_Å": 0}, "ground_state": {"method": "r²SCAN", "program": "dft", "energy_above_hull_meV_per_atom": 16, "magnetic_order": "none"}, "notes_on_the_results": {"notes": ["Without the coupling, neither edge is a threefold level that lies clear of the other bands, so no split-off energy is given."]}, "run_times": {"this_property": ["r²SCAN+SOC single point with band energies (24 atoms, 30 k-points, with a search for the band edges over many further k-points): 35 s on 16 vCPUs (Intel Xeon)."]}}